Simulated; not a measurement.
{"formula": "K2SiAs2", "space_group": "Ibam", "property": "spin–orbit splittings at the band edges", "method": {"name": "r²SCAN with spin–orbit coupling", "program": "dft", "known_error": "In our tests on 11 semiconductors with no atom heavier than tellurium, r²SCAN's split-off energies were typically 5% under the measured ones (in Carrier and Wei, arXiv:cond-mat/0403409), while its gaps are usually too narrow, and its spin splittings have had only one test against measurement (Sakano et al., arXiv:1205.3005)."}, "notes": ["The bands, and so the gap, were made self-consistent with spin–orbit coupling, with no atom moved.", "The crystal has an inversion, which with time reversal keeps every level twofold, so no band's spins are split.", "Coordinates of k are in the reciprocal axes of the conventional cell.", "The remaining notes are on the crystal's structure and ground state.", "The gap in r²SCAN+rVV10 is typically 20 to 30% too narrow, by our tests."], "values": {"r²SCAN_gap_without_the_coupling_eV": 1.34, "r²SCAN_gap_with_the_coupling_eV": 1.34, "valence_top_at": "zone-boundary point k = (0, 1, 0)", "conduction_bottom_at": "near k = (0, 1, 0.37)", "valence_spin_splitting_meV": 0, "valence_spin_splitting_coefficient_α_eV_Å": 0, "conduction_spin_splitting_meV": 0, "conduction_spin_splitting_coefficient_α_eV_Å": 0}, "structure": {"cell": {"a": 6.932, "b": 13.216, "c": 6.323}, "sites": [["K", "8j", 0.1629, 0.3563, 0], ["Si", "4a", 0, 0, 0.25], ["As", "8j", 0.1688, 0.101, 0]], "relaxed_in": "r²SCAN+rVV10", "starting_structure": "a calculated one from the Materials Project"}, "ground_state": {"method": "r²SCAN+rVV10", "program": "dft", "energy_above_hull_meV_per_atom": 0, "magnetic_order": "none"}, "notes_on_the_results": {"notes": ["Without the coupling, neither edge is a threefold level that lies clear of the other bands, so no split-off energy is given."]}, "run_times": {"this_property": ["r²SCAN single point, 2 runs (10 atoms): 8 s (32 k-points) and 10 s (128 k-points) on 4 vCPUs (AMD EPYC).", "r²SCAN single point with band energies, 2 runs (10 atoms, 32 k-points): 8 s (bands at 11 k-points) and 14 s (bands at 61 k-points) on 4 vCPUs (AMD EPYC).", "r²SCAN+SOC single point with band energies (10 atoms, 32 k-points, with a search for the band edges over many further k-points): 12 s on 16 vCPUs (AMD EPYC).", "Together these used 5.9 vCPU-minutes."]}}